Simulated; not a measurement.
{"formula": "SrCa3Cu2O6", "space_group": "Cm", "property": "orbital make-up of the electronic states", "method": {"name": "r²SCAN+U (U = 3 eV on Cu), with Löwdin's projections of the states", "program": "our DFT code", "known_error": "In our tests on eleven compounds of Cr to Ni, VASP's U, which acts on other orbitals than our DFT code's, gave the d states 1 to 9 points more of the valence edge, in one made the lowest empty state another band's, and moved the d states' centre up by up to 0.4 eV and the anion's p down by up to 0.6 in the five where those were compared, while another choice of orbitals often changes a share by 10 to 60% of itself."}, "notes": ["Our DFT code projects the states on free atoms' orbitals, made orthogonal by Löwdin's method, and our own script averages over energy, so counts and shares are approximate.", "A shell's centre is the mean energy of the middle 80% of its filled states, over all its element's atoms, and its marks are the means around their 10% and 90% points. Its count includes its share of the bonds, so a formally empty shell has one too.", "What a shell has below the lowest energy that is counted, as in the 2s bands of N, O and F, is left out, so its count can be short.", "Energies are from the valence-band top, and states are counted down to −12 eV. A shell may have gaps between its marks, so its centre is a mean and needn't be a level. Weight in a distant band can pull a mark far out, and the centre too.", "The U lowers the filled states of the shell that it acts on and raises the empty ones, so these figures depend on its size.", "The shares of the highest filled and the lowest empty state are means over any states that are degenerate with them. Those within 0.3 eV can differ, since a flatter band nearby can outweigh that state.", "The rest of the states lies in shells that aren't named, such as most elements' outer s, or in no orbital, as between the atoms. Most metals' empty p shells aren't projected on, so their neighbours' counts and shares take in part of that weight.", "The empty d shells of Sr and Ca are projected on for the shares, and not for the counts.", "The d shells of Sr and Ca are wide enough to take in part of the neighbours' states, so their weight in the filled states can be too high.", "The remaining notes are on the crystal's structure and ground state.", "In our tests on ten oxides and oxychlorides of divalent Cu, the gap in r²SCAN with a U missed measured ones by 0.4 eV on average, and was from 1.0 too narrow to 0.4 too wide.", "r²SCAN+U can choose the wrong magnetic order, or give one to a crystal that really has none."], "caution": "The crystal's structure or ground state is in some doubt; see the notes after the results.", "structure": {"cell": {"a": 12.75, "b": 3.81, "c": 6.625, "beta": 105}, "sites": [["Sr", "2a", 0, 0, 0], ["Ca", "2a", -0.0015, 0, 0.4994], ["Ca", "2a", 0.2973, 0, 0.1512], ["Ca", "2a", 0.2983, 0, 0.6471], ["Cu", "2a", 0.6481, 0, 0.8145], ["Cu", "2a", 0.6497, 0, 0.3342], ["O", "2a", 0.1524, 0, 0.3343], ["O", "2a", 0.1512, 0, 0.8161], ["O", "2a", 0.4885, 0, 0.2561], ["O", "2a", 0.4878, 0, 0.7322], ["O", "2a", 0.805, 0, 0.9038], ["O", "2a", 0.8089, 0, 0.4044]], "relaxed_in": "r²SCAN+U (U = 3 eV on Cu)", "starting_structure": "a calculated one from the Materials Project"}, "values": {"filled_shells": {"Cu 3d": {"electrons_per_atom": 9.3, "centre_eV": -4.09, "lower_mark_eV": -5.5, "upper_mark_eV": -1.7}, "O 2p": {"electrons_per_atom": 5.3, "centre_eV": -2.39, "lower_mark_eV": -4.9, "upper_mark_eV": -1.1}}, "shares_within_0.3_eV_of_the_valence_band_top_percent": {"O 2p": 67, "Cu 3d": 25, "Ca 3d": 2, "Sr 4d": 1, "the rest": 5}, "shares_within_0.3_eV_of_the_conduction_band_bottom_percent": {"Cu 3d": 52, "O 2p": 38, "Ca 3d": 2, "Sr 4d": 1, "the rest": 7}, "shares_of_the_highest_filled_state_percent": {"O 2p": 69, "Cu 3d": 23, "Ca 3d": 2, "Sr 4d": 1, "the rest": 4}, "shares_of_the_lowest_empty_state_percent": {"Cu 3d": 56, "O 2p": 35, "Ca 3d": 3, "the rest": 6}}, "ground_state": {"method": "r²SCAN+U", "program": "our DFT code", "energy_above_hull_meV_per_atom": 12, "magnetic_order": "antiferromagnetic"}, "notes_on_the_results": {"notes": ["The remaining notes are on the crystal's structure and ground state.", "The electrons with a U may settle in several states, and this is the lowest that a search found in this cell."]}, "run_times": {"this_property": ["Our DFT code, r²SCAN+U single point with density of states, 2 runs (24 atoms, 4×4×4 k-mesh, 648-point k-mesh for the density of states, spin-polarised): 3.9 to 4.0 min each on 16 vCPUs (AMD EPYC).", "Of these, the runs added for the analysis of the shells (methods run: r²SCAN+U) used 63 vCPU-minutes.", "Of these, the runs added for the analysis of the band edges (methods run: r²SCAN+U) used 62 vCPU-minutes.", "A calculation may also rest on runs that weren't added for it."]}}